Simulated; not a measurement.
{"formula": "PbCu2(SeO3)3", "space_group": "P-1", "property": "magnetic ground state among collinear orders", "method": {"name": "r²SCAN+U (U = 3 eV on Cu)", "program": "dft", "known_error": "It can choose the wrong order, or give one to a crystal that really has none, and on three antiferromagnets of divalent Cu in our tests, r²SCAN with a U made the strongest coupling 1.3 to 1.9 times the measured one. Its competing phases and elements may have used any of our builds. Put on one zero, their energies agreed within 0.13 meV per atom in nine of ten, but about one magnetic run in fifty ended in another state."}, "notes": ["The moments are spins alone, and a site's is that within a sphere whose radius is about 0.4 of its atom's shortest bond.", "A label such as Cu1 counts that element's sites, in the structure's order.", "The values with spin–orbit coupling rest on a further run, with no atom moved and the spins started along c. All the others leave it out.", "In our tests on ten oxides and oxychlorides of divalent Cu, the gap in r²SCAN with a U missed measured ones by 0.4 eV on average, and was from 1.0 too narrow to 0.4 too wide.", "Where Cu is beyond divalent, the gap and the moments can be false: r²SCAN with a U gave both to LaCuO₃, whose films are paramagnetic metals (Wang et al., arXiv:2504.07369, 2025)."], "caution": "Some of these results are doubtful; see the notes after them.", "structure": {"cell": {"a": 7.824, "b": 9.196, "c": 12.587, "alpha": 82.4, "beta": 73, "gamma": 89.76}, "sites": [["Pb", "2i", 0.0549, 0.1414, 0.3424], ["Pb", "2i", 0.1232, 0.6562, 0.348], ["Cu", "2i", 0.166, 0.2413, 0.0116], ["Cu", "2i", 0.2261, 0.8331, 0.9621], ["Cu", "2i", 0.3771, 0.8318, 0.6985], ["Cu", "2i", 0.4423, 0.437, 0.7045], ["Se", "2i", 0.084, 0.5498, 0.8291], ["Se", "2i", 0.126, 0.1069, 0.8027], ["Se", "2i", 0.323, 0.3716, 0.4945], ["Se", "2i", 0.3617, 0.9051, 0.4472], ["Se", "2i", 0.4332, 0.8795, 0.1299], ["Se", "2i", 0.4456, 0.3702, 0.1288], ["O", "2i", 0.0143, 0.1644, 0.9292], ["O", "2i", 0.0397, 0.8977, 0.2583], ["O", "2i", 0.0456, 0.6425, 0.941], ["O", "2i", 0.1204, 0.3456, 0.4756], ["O", "2i", 0.1349, 0.9218, 0.838], ["O", "2i", 0.1512, 0.8577, 0.4481], ["O", "2i", 0.1815, 0.6822, 0.7165], ["O", "2i", 0.2474, 0.281, 0.1395], ["O", "2i", 0.2581, 0.3812, 0.6352], ["O", "2i", 0.2644, 0.4534, 0.8462], ["O", "2i", 0.2984, 0.9516, 0.5826], ["O", "2i", 0.3456, 0.1039, 0.9493], ["O", "2i", 0.3451, 0.7531, 0.07], ["O", "2i", 0.3677, 0.5564, 0.4392], ["O", "2i", 0.3811, 0.0743, 0.3683], ["O", "2i", 0.386, 0.4318, 0.2546], ["O", "2i", 0.4291, 0.7775, 0.84], ["O", "2i", 0.4379, 0.7728, 0.2498]], "relaxed_in": "r²SCAN+U (U = 3 eV on Cu)", "starting_structure": "a calculated one from the Materials Project"}, "values": {"magnetic_order": "antiferromagnetic", "kind_of_order_is_decided_in_this_method": true, "net_moment_μB_per_formula_unit": 0.0, "site_moments_μB": {"Cu1": [0.7, -0.7], "Cu2": [0.72, -0.72], "Cu3": [0.7, -0.7], "Cu4": [0.71, -0.71], "O3": [0.06, -0.06], "O5": [0.04, -0.04], "O7": [0.05, -0.05], "O8": [0.05, -0.05], "O9": [0.05, -0.05], "O10": [0.04, -0.04], "O11": [0.07, -0.07], "O12": [0.05, -0.05], "O13": [0.05, -0.05], "O14": [0.06, -0.06], "O15": [0.06, -0.06], "O16": [0.05, -0.05]}, "with_spin_orbit": {"sizes_of_spin_moments_μB": {"Cu": 0.71}}, "without_it_on_the_same_k_points": {"sizes_of_spin_moments_μB": {"Cu": 0.71}}, "list_of_orders": [{"order": "the ground state's order (spins opposed in all of the Cu1–Cu2 pairs at 3.05 Å, all of the Cu2–Cu3 pairs at 3.17 Å, none of the Cu1–Cu2 pairs at 3.89 Å and none of the Cu1–Cu4 pairs at 4.02 Å)", "energy_meV_per_magnetic_atom": -8.0}, {"order": "spins opposed in all of the Cu1–Cu2 pairs at 3.05 Å, all of the Cu2–Cu3 pairs at 3.17 Å, none of the Cu1–Cu2 pairs at 3.89 Å and all of the Cu1–Cu4 pairs at 4.02 Å", "energy_meV_per_magnetic_atom": -7.7}, {"order": "spins opposed in all of the Cu1–Cu2 pairs at 3.05 Å, all of the Cu2–Cu3 pairs at 3.17 Å, all of the Cu1–Cu2 pairs at 3.89 Å and none of the Cu1–Cu4 pairs at 4.02 Å", "energy_meV_per_magnetic_atom": -7.2}, {"order": "parallel spins", "energy_meV_per_magnetic_atom": 0}]}, "ground_state": {"method": "r²SCAN+U", "program": "dft", "energy_above_hull_meV_per_atom": 0}, "notes_on_the_results": {"notes": ["By their coarse meshes of k-points, the list's energies can be several meV off.", "Spins are opposed in all of the Cu1–Cu2 pairs at 3.06 Å and in all of the Cu2–Cu3 pairs at 3.18 Å.", "This is the lowest state found from 44 collinear starts. The list's distances and energies, per Cu, are from rougher runs with fewer k-points, on the structure relaxed from parallel spins. With the two compared states relaxed and with the full k-points, this state lies 8.2 meV per Cu below parallel spins. The list leaves out further states, from −7.0 up.", "The electrons with a U may settle in several states, and this is the lowest that a search found in this cell."]}}